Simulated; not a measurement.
{"formula": "GdPt2", "space_group": "Fd-3m", "property": "Bader charges", "method": {"name": "r²SCAN, with Bader's analysis of the density", "program": "our DFT code", "known_error": "In our tests on over 100 crystals, our DFT code's and VASP's mean charges of an element differed by 0.01 e in the median, and by about 0.3 e at most, in perchlorates, where our DFT code's match a calculation with all the electrons."}, "notes": ["A Bader charge is not an oxidation state: in a salt it's usually smaller, and in an alloy it also counts how the atoms share the space.", "Our own script averages the atoms' charges, and gives any maximum of the density on a bond between two like atoms of a non-metal or metalloid to those atoms.", "Electrons between the atoms, as in an electride, count as an atom's unless the density has a maximum there.", "The values leave out spin–orbit coupling.", "The remaining notes are on the crystal's structure and ground state.", "A real form can lie above another if it is made at high pressure or temperature. DFT can also misrank two forms, as r²SCAN puts rutile above anatase, and hcp Co above bcc.", "r²SCAN can choose the wrong magnetic order in a metal."], "caution": "The crystal's structure or ground state is in some doubt; see the notes after the results.", "structure": {"origin_choice": 2, "cell": {"a": 7.676}, "sites": [["Gd", "8a", 0.125, 0.125, 0.125], ["Pt", "16d", 0.5, 0.5, 0.5]], "relaxed_in": "r²SCAN", "starting_structure": "a measured one from the Crystallography Open Database"}, "values": {"mean_charges_e": {"Gd": 1.61, "Pt": -0.81}, "mean_basin_volumes_Å3": {"Gd": 16.5, "Pt": 20.0}}, "ground_state": {"method": "r²SCAN", "program": "our DFT code", "energy_above_hull_meV_per_atom": 17, "magnetic_order": "ferromagnetic", "kind_of_order_is_decided_in_this_method": false}, "notes_on_the_results": {"notes": ["The remaining notes are on the crystal's structure and ground state.", "The crystal lies 17 meV per atom above another structure of this formula, one from our own calculations in space group Cmcm.", "The magnetic order is undecided, since the lowest states are too close to rank with confidence."]}, "run_times": {"this_property": ["Our DFT code, r²SCAN single point with Bader charges (6 atoms, 1,024 k-points, spin-polarised): 35 s on 4 vCPUs (AMD EPYC)."]}}